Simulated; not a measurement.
{"property": "adsorption energy", "adsorbate": "SiMe3(OEt)", "adsorbate_name": "ethoxytrimethylsilane", "adsorbate_formula": "C5H14OSi", "surface": "TiN(111), with a full layer of O in the places of the next N, and H on one O in three", "series": ["Adsorption of trimethylsilyl compounds, Me3SiX, on TiN(111), with a full layer of O in the places of the next N, and H on one O in three, changing the group X", "Adsorption of SiMe3(OEt) on the metals, nitrides and oxides that meet in selective deposition, changing the surface", "Adsorption of SiMe3(OEt) on TiN(111), changing how the surface is ended"], "definition": "The energy of the slab with one adsorbate, less those of the relaxed clean slab and the free adsorbate, so that a negative one means binding. It has no zero-point, thermal or spin–orbit term.", "method": "Plane-wave PAW DFT, with a dipole correction and Gaussian smearing of 0.2 eV, extrapolated to none. r²SCAN+rVV10 relaxed the slabs at a cutoff of 570 eV with a shifted 2×2 mesh, and their energies are single points with a shifted 3×3 mesh. rev-vdW-DF2 and vdW-DF2 each relaxed the lowest structure and its references again, with no search of its own (so a looser form may be lower in it) and with the slab scaled to its own lattice, at 510 eV (570 for vdW-DF2). The free adsorbate is in a box, at Γ with 0.01 eV of smearing, relaxed from a conformer that the learned potential OrbMol chose. The DFT code's cutoffs are the middle of a smooth edge, and its single points have its search for lower electronic states. The slab's runs have no spin.", "slab": "The slab was cut from the bulk crystal, with 7 atomic layers, of which 4 are Ti. The lowest 3 are held at the bulk's places. A held layer of O covers its back. Its cell has 48 Ti, 36 N, 24 O and 4 H, and one adsorbate on one side, which is 1.08 per nm².", "search": "The learned potential PET-MAD with D3 and another learned potential proposed poses from 240 starts and 48 further moves. DFT took a few steps in 10 trials, and went on to relax 5. The search was for the whole molecule, and didn't look for its reactions, whose products may lie much lower. Starts were put in contact, so a barrier may lie between the gas and a structure here.", "known_errors": "This sort of face wasn't checked against measurements. On others r²SCAN+rVV10 mostly bound small adsorbates too strongly, with mean errors of 23% for atoms, radicals and CO on bare metals, 31% for other molecules there and 41% on bare conducting compounds. Against the RPA on its own structures, on Cu, Ru, Mo and TiN, r²SCAN+rVV10 bound molecules more strongly by 0.42 eV on average (44%, in 38 cases), and atoms and radicals by 0.45 eV (12%, in 17). rev-vdW-DF2 did so by 21% and 13%. In 70 random cases, two searches that were at least as thorough as this one differed by over 0.05 eV in five (by up to 1.2 eV, or about 50%), and in a sixth only one of them found a minimum with the molecule whole. So a lower structure is missed in a few per cent or more. In 25 cases, 1.3 to 2 times the area moved the energy by 0.02 eV on average (1%), and 0.19 at most. On ten metallic faces two more held layers moved CO's and O's energies by 0.06 eV on average (2%), and by 0.13 at most.", "notes": ["The full, ordered layer is an idealised ending."], "adsorption_energy_eV": {"r²SCAN+rVV10": -1.0, "rev-vdW-DF2": -0.92, "vdW-DF2": -0.89}, "agreement": "The 3 functionals agree on the sign. They span 0.11 eV, or 11% of r²SCAN+rVV10's value.", "log10_of_the_desorption_rate_per_s": {"about": "Only an estimate, which takes the binding energy for the barrier. Its prefactor of 1e16 per second is assumed, and could be off by two or three powers of ten. Each 0.1 eV of error in the energy is about another, and r²SCAN+rVV10 mostly binds too strongly, so the true rate is probably higher, and may lie outside the range. A reaction may come first.", "150 °C": {"r²SCAN+rVV10": 4, "range_over_the_functionals": [4, 5]}, "300 °C": {"r²SCAN+rVV10": 7, "range_over_the_functionals": [7, 8]}}, "in_r²SCAN+rVV10": {"geometry": {"about": "A bond here is a distance within 0.4 Å of the sum of two covalent radii, or 0.3 Å with H.", "binding": "No atom of it is within bonding distance of the surface. It accepts 1 hydrogen bond.", "hydrogen_bonds_ang": [{"surface O–H···O": 1.67}], "height_of_its_lowest_O_over_the_outermost_O_ang": 2.67, "its_most_changed_bonds_free_and_adsorbed_ang": {"C–O": [[1.419, 1.443]], "Si–O": [[1.654, 1.675]]}, "largest_move_in_the_slab_but_for_H_ang": {"Ti": 0.02}, "shortest_distance_to_its_periodic_images_ang": 3.58}, "parts_of_the_energy_eV": {"straining_the_slab": 0.04, "straining_the_adsorbate": 0.05, "between_its_periodic_images_without_the_slab": -0.01, "joining_the_two_in_those_shapes": -1.08}, "rVV10's_term_within_the_whole_eV": -0.49, "bader_charges_e": {"net_on_the_adsorbate's_atoms": 0.04, "at_its_closest_bonds_before_and_after": {"surface H (which had bonds to 1 O)": [0.61, 0.66], "adsorbate O (which had bonds to 1 C and 1 Si)": [-1.42, -1.4]}}, "dipole_of_the_free_adsorbate_debye": 0.93, "work_function_clean_and_covered_eV": [3.53, 3.2], "d_band_centre_of_the_clean_site_from_the_fermi_level_eV": {"Ti": 0.75}, "other_relaxed_structures": [{"binding": "No atom of it is within bonding distance of the surface, and it has no ordinary hydrogen bond.", "energy_from_the_same_zero_eV": -0.67}], "structure": {"about": "In Å, from the slab's nearest atom, with z along the outward normal.", "cell_ang": [[10.347, 0.0, 0.0], [-5.174, 8.961, 0.0], [0.0, 0.0, 34.0]], "adsorbate": ["Si 0.08 -1.63 2.46", "C 0.27 -1.27 4.29", "H -0.07 -2.13 4.87", "H 1.30 -1.07 4.58", "H -0.34 -0.41 4.58", "C 1.26 -2.97 1.94", "H 2.30 -2.62 1.92", "H 0.98 -3.27 0.92", "H 1.20 -3.84 2.59", "C -1.67 -2.07 2.06", "H -2.38 -1.35 2.49", "H -1.83 -2.08 0.98", "H -1.92 -3.06 2.46", "C 1.42 1.94 1.94", "C 1.66 0.45 1.78", "O 0.40 -0.23 1.61", "H 0.88 2.33 1.07", "H 0.85 2.15 2.84", "H 2.39 2.45 2.00", "H 2.28 0.25 0.91", "H 2.17 0.05 2.67"], "nearest_atoms_of_the_slab": ["H 0.00 0.00 0.00", "H 2.52 -4.38 -0.02", "O -0.07 -2.89 -1.10", "O -2.65 -1.40 -1.10", "O 2.53 1.59 -1.10", "O -0.06 3.08 -1.10", "O 2.52 -1.39 -1.09", "H -2.66 -4.37 -0.02", "O -0.06 0.09 -0.99", "O 2.53 -4.38 -0.98", "H 5.13 0.08 -0.02", "O -2.65 -4.38 -0.98", "Ti -1.75 -2.82 -2.12", "Ti 3.31 0.10 -2.13", "Ti 0.83 1.65 -2.11", "Ti 0.72 -4.38 -2.12", "O 5.11 0.10 -0.98", "O -0.06 -5.88 -1.10", "Ti 0.84 -1.45 -2.12", "Ti -1.85 0.10 -2.10"]}}, "as_the_other_functionals_relaxed_it": {"rev-vdW-DF2": {"lattice_longer_by_percent": 0.1, "distance_from_its_H_to_O_ang": 2.31}, "vdW-DF2": {"lattice_longer_by_percent": 2.5, "distance_from_its_H_to_Ti_ang": 3.34}}, "orbital_levels_from_the_vacuum_eV": {"about": "An empty level within 1.2 eV of the vacuum is left out.", "r²SCAN+rVV10": {"free_adsorbate": {"highest_filled": -6.39}}}, "runs_below": "They are those on the slab with its adsorbate, and any that ran out of memory. The references' had like inputs, and are left out with their warnings. The first steps were stopped after six on purpose, which the DFT code can call a failure.", "run_times": ["run in the DFT code that needed more memory: 29 s on 8 vCPUs (AMD EPYC).", "relaxations with a learned potential, and not DFT (133 atoms): 67 s on one shared H100.", "search for poses with the learned potential PET-MAD-S 1.6.0 and D3 (133 atoms): 1,412 s on 16 vCPUs (AMD EPYC).", "r²SCAN+rVV10 first steps from several poses in the DFT code, 3 runs (133 atoms): 598 to 1,450 s each on 8 vCPUs (AMD EPYC).", "r²SCAN+rVV10 relaxation, 4 runs (133 atoms): 120 to 1,235 s each on 8 vCPUs (AMD EPYC).", "r²SCAN+rVV10 single point, 4 runs (133 atoms): 227 to 591 s each on 16 vCPUs (AMD EPYC).", "rev-vdW-DF2 relaxation (133 atoms): 659 s on 8 vCPUs (AMD EPYC).", "rev-vdW-DF2 single point (133 atoms): 94 s on 16 vCPUs (AMD EPYC).", "vdW-DF2 relaxation (133 atoms): 441 s on 8 vCPUs (AMD EPYC).", "vdW-DF2 single point (133 atoms): 121 s on 16 vCPUs (AMD EPYC)."]}